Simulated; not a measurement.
{"formula": "InGa3N4", "space_group": "Cm", "property": "band gap under pressure", "method": {"name": "r²SCAN, from cells of slightly less and more volume with the shape and atoms relaxed, at 0 K", "program": "dft", "known_error": "In our tests of r²SCAN on nine mostly stiff crystals without moments, the gap's dE/d ln V was on average 1.0 eV from the measured one and its dE/dP 7 meV per GPa, though a soft crystal's error per GPa can be many times that."}, "notes": ["The remaining notes are on the crystal's structure and ground state.", "The gap in r²SCAN is typically 20 to 30% too narrow, by our tests."], "structure": {"cell": {"a": 12.063, "b": 3.266, "c": 5.681, "beta": 117.8}, "sites": [["In", "2a", 0, 0, 0], ["Ga", "2a", 0.2459, 0, 0.5812], ["Ga", "2a", 0.4981, 0, 0.5038], ["Ga", "2a", 0.7542, 0, 0.0913], ["N", "2a", 0.1994, 0, 0.1997], ["N", "2a", 0.4265, 0, 0.7427], ["N", "2a", 0.6864, 0, 0.6925], ["N", "2a", 0.9374, 0, 0.2919]], "relaxed_in": "r²SCAN", "starting_structure": "an ordered model of a disordered alloy, made by putting other elements into a structure from the Materials Project or the Crystallography Open Database and relaxing it with the learned potential PET-OMat"}, "values": {"gap_slope_with_pressure_meV_per_GPa": 28.7, "gap_slope_with_log_volume_eV": -5.09, "least_direct_gap_slope_with_log_volume_eV": -5.09, "hydrostatic_bulk_modulus_GPa": 178}, "ground_state": {"method": "r²SCAN", "program": "dft", "energy_above_hull_meV_per_atom": 55, "band_gap_eV": 1.39, "magnetic_order": "none"}, "notes_on_the_results": {"notes": ["With 2% less and more volume (steps of 0.02 in ln V), and the shape and atoms relaxed, the pressure changes by +3.71 and −3.40 GPa, which is a bulk modulus of 178 GPa. Each 1% of volume changes a by 0.33%, b by 0.35% and c by 0.33%, and the angles too.", "The r²SCAN gap changes by +101 meV when squeezed and by −102 meV when stretched, so dE/d ln V is −5.09 eV and dE/dP is 28.7 meV per GPa.", "The gap stays direct, so the least direct gap has nearly the same slope."]}, "run_times": {"this_property": ["r²SCAN relaxation in a fixed cell, 7 runs (8 atoms, 384 k-points): from 7 s (2 steps) to 16 s (4 steps) on 16 vCPUs (AMD EPYC), summing to 83 s.", "r²SCAN single point with band energies, 3 runs (8 atoms, 96 k-points, bands at 85 k-points): 10 s each on 4 vCPUs (AMD EPYC), summing to 30 s.", "Together these used 24 vCPU-minutes."]}}